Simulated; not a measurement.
{"formula": "Ba2PdPt2", "space_group": "C2/c", "property": "relaxed structure and formation energy", "method": {"name": "r²SCAN", "program": "our DFT code", "known_error": "On alloys and other crystals with few anions or none in our tests, it missed measured formation enthalpies by 0.05 eV per atom and volumes by 1.5% on average. Its competing phases and elements may have used any of our builds. Put on one zero, their energies agreed within 0.13 meV per atom in nine of ten, but about one magnetic run in fifty ended in another state."}, "notes": ["A learned potential took the relaxation's first steps, and DFT finished it. No distortion of lower symmetry was looked for, except any that an order of spins or orbitals brings, so the crystal may be unstable against one.", "The values with spin–orbit coupling rest on a further run, with no atom moved. All the others leave it out. In our tests on six compounds, our DFT code and VASP differed by 0.01 eV per atom on average in the coupling's effect on the formation energy.", "The hull is built from a list of measured and predicted phases of these elements, in the same method. Most of those were relaxed by a learned potential and then loosely by DFT, which in a few left the potential's cell as it was.", "In our tests the cohesive energies of 22 transition metals missed by 0.4 eV per atom on average, and a compound carries its elements' errors in proportion.", "The states at the Fermi level are averaged over about 0.1 eV.", "The formation energy is relative to bcc Ba, fcc Pd (ferromagnetic in r²SCAN, unlike the real metal; the moments lower that metal by about 10 meV per Pd atom) and fcc Pt.", "Our list of phases has no other structure of this formula, so none was compared."], "values": {"formation_energy_eV_per_atom": -0.751, "energy_above_hull_meV_per_atom": 74, "cohesive_energy_eV_per_atom": 4.66, "band_gap_eV": 0.0, "states_at_fermi_level_per_eV_per_atom": 0.27, "unenhanced_sommerfeld_coefficient_mJ_per_K2_per_mol_of_atoms": 0.64, "density_g_per_cm3": 10.14, "volume_Å3_per_atom": 25.27, "magnetic_order": "none", "formation_energy_with_spin_orbit_eV_per_atom": -0.713, "band_gap_with_spin_orbit_eV": 0.0, "states_at_fermi_level_with_spin_orbit_per_eV_per_atom": 0.27, "dimensions_of_bonding": 3, "is_polar": false, "nearest_neighbours_Å": {"Pd–Pt": 2.73, "Ba–Pt": 3.13}, "neighbours": {"Ba": "6 Pt at 3.13 to 3.48 Å, 4 Pd at 3.29 to 3.88 Å and 5 Ba (1 at 3.70, 2 at 3.75 and 2 at 3.93 Å)", "Pd": "4 Pt (2 at 2.73 and 2 at 2.82 Å) and 8 Ba at 3.29 to 3.88 Å [distorted icosahedron]", "Pt": "2 Pd at 2.73 and 2.82 Å, 2 Pt at 2.76 and 2.94 Å and 6 Ba at 3.13 to 3.48 Å"}, "lowest_mixture_of_other_formulas": [{"formula": "Ba2Pd3Pt", "space_group": "R-3m", "share_of_atoms": 0.4, "formation_energy_eV_per_atom": -0.714, "structure_is_from": "our own calculations"}, {"formula": "Ba2Pt3", "space_group": "Cmce", "share_of_atoms": 0.333, "formation_energy_eV_per_atom": -0.903, "structure_is_from": "OQMD"}, {"formula": "BaPt", "space_group": "P6_3/mmc", "share_of_atoms": 0.267, "formation_energy_eV_per_atom": -0.893, "structure_is_from": "the Materials Project"}], "energy_above_that_mixture_meV_per_atom": 74}, "structure": {"cell": {"a": 9.673, "b": 5.996, "c": 8.919, "beta": 102.32}, "sites": [["Ba", "8f", 0.1524, 0.1331, 0.1554], ["Pd", "4e", 0, 0.6243, 0.25], ["Pt", "8f", 0.129, 0.368, 0.5063]], "relaxed_in": "r²SCAN", "before_relaxation": {"source": "a calculated one from the Alexandria database", "space_group": "C2/c", "cell": {"a": 9.821, "b": 6.062, "c": 8.978, "beta": 102.32}, "sites": [["Ba", "8f", 0.1522, 0.1332, 0.1551], ["Pd", "4e", 0, 0.6229, 0.25], ["Pt", "8f", 0.1299, 0.3679, 0.5066]]}}, "notes_on_the_results": {"notes": ["No lower state came from starting with parallel or opposed spins.", "It has no gap, as the valence and conduction bands overlap, by at least 0.51 eV.", "With spin–orbit coupling it has no gap, as the valence and conduction bands overlap by at least 0.48 eV. Without it there is none, as they overlap by at least 0.51 eV. The two overlaps come from different k-points, so a change in them needn't all be the coupling's."]}, "run_times": {"relaxation_and_ground_state": ["The learned potential PET-MAD, first guess at the structure, which DFT may not use (10 atoms): 12 s on 4 vCPUs (AMD EPYC).", "Our DFT code, r²SCAN single point, 3 runs (10 atoms): from 18 s (144 k-points, light settings) to 26 s (42 k-points, spin-polarised) on 4 vCPUs (Intel Xeon), summing to 63 s.", "Our DFT code, r²SCAN single point, 9 runs: from 8 s (10 atoms, 120 k-points, spin-polarised, light settings) to 37 s (20 atoms, 72 k-points, spin-polarised, light settings) on 16 vCPUs (Intel Xeon), summing to 3.0 min.", "Our DFT code, r²SCAN relaxation (10 atoms, 192 k-points, 4 steps): 16 s on 16 vCPUs (Intel Xeon).", "Our DFT code, r²SCAN single point with band energies, 3 runs (10 atoms, 192 k-points): from 10 s (bands at 30 k-points) to 54 s (bands at 242 k-points) on 16 vCPUs (Intel Xeon), summing to 77 s.", "Our DFT code, r²SCAN single point with density of states (10 atoms, 75 k-points, 600-point k-mesh for the density of states): 28 s on 16 vCPUs (Intel Xeon).", "Our DFT code, r²SCAN+SOC single point with density of states (10 atoms, 75 k-points, 600-point k-mesh for the density of states): 64 s on 16 vCPUs (Intel Xeon).", "Our DFT code, r²SCAN+SOC single point with band energies (10 atoms, 75 k-points, bands at 13 k-points): 13 s on 16 vCPUs (Intel Xeon).", "Together these used 1.8 vCPU-hours."]}}